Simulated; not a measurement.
{"series": "The residual resistivity of NbSi2 (C40) with vacancies on sites of Si", "what_changes": "their number", "about": "These values are gathered from the members' own records, and the series may have further members that aren't given here. A pair of members is compared in the methods that have both. The methods disagree on it if two put it in opposite orders, each by more than any stated margin, and it's otherwise too close to tell if one is within that margin. Signs are counted likewise. A percentage is null where the mean size is within the margin. Agreement between methods doesn't show that they're right.", "quantities": [{"quantity": "the residual resistivity, in µΩ·cm", "methods_and_checks": ["The Kubo–Greenwood formula on plane-wave DFT in VASP, with our own extrapolation from an added scattering rate η to none, in three random supercells of about 200 sites, with their atoms at rest after relaxations by a learned potential and then PBEsol. The cells' scatter leaves a value unsure by several per cent or more, in all the methods alike, so close members' order is unsure. We didn't calculate whether a crystal would hold so much disorder. We compared about 680 of our results with about 3 defects for each 100 sites, in PBEsol, with the dilute limit by another method and program, which they needn't match exactly. In hosts with ample carriers, about 530 defects with no spin gave a median of 0.99 times that limit, with four fifths between 0.78 and 1.22 times, and all between 0.3 and 2.5. Another 70 weak scatterers, whose limit is under 5 µΩ·cm, gave 0.8 to 2.3 times, and 34 that were run with spin 0.2 to 1.9. In semimetals and other hosts with few carriers, 46 gave 0.1 to 3.3 times. That leaves out the cases that we call unresolved and ten whose guests lay in another place, and no larger amount was compared. The functionals share these errors, so their spread is no bound on them. This method narrowly passed its lab check on crystals. r²SCAN (or PBEsol, for three with moments) was off by a factor of 1.32 on average, where our limit for passing is 1.35, against the measured residual resistivities of 21 crystals with 2 to 26% of vacancies or solutes. It gave 0.6 to 1.3 times the measured value, but 3.5 times for one nitride whose perfect crystal is unstable. It put in the right order all ten pairs that differ only in amount, and whose measured values differ by over 20%. None had interstitials or exchanged atoms, and none was of NiAl, TiN, Ru, Mo, Rh or Ir."], "members": [{"member": "3.2 for each 100 of all its sites, which is 5% of its Si sites", "r²SCAN": 129.0, "PBEsol": 129.0, "LDA": 128.0}, {"member": "5.8 for each 100 of all its sites, which is 9% of its Si sites", "r²SCAN": 178.0, "PBEsol": 174.0, "LDA": 174.0}, {"member": "12.2 for each 100 of all its sites, which is 18% of its Si sites", "note": "In the relaxation up to 14 of a cell's atoms on sites moved by over 0.6 Å, so many of its defects may have changed their form, and the name says only how they began. A relaxation stopped early, with forces of up to 0.13 eV/Å and pressures of up to 0.2 GPa.", "r²SCAN": 202.0, "PBEsol": 193.0, "LDA": 193.0}], "agreement": {"margin": 2.0, "all methods": {"on_each_member's_sign": {"agree": 3, "disagree": 0}, "on_each_pair's_order": {"agree": 3, "disagree": 0}}, "PBEsol against r²SCAN": {"on_each_member's_sign": {"agree": 3, "disagree": 0}, "on_each_pair's_order": {"agree": 3, "disagree": 0}, "mean_difference": -4.33, "mean_absolute_difference_as_percent_of_the_mean_size": 2.6, "mean_absolute_difference_in_changes_between_members_as_percent_of_their_mean_size": 12.3}, "LDA against r²SCAN": {"on_each_member's_sign": {"agree": 3, "disagree": 0}, "on_each_pair's_order": {"agree": 3, "disagree": 0}, "mean_difference": -4.67, "mean_absolute_difference_as_percent_of_the_mean_size": 2.8, "mean_absolute_difference_in_changes_between_members_as_percent_of_their_mean_size": 11.0}}}]}